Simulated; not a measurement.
{"formula": "SnSi2Te6", "space_group": "C2/c", "property": "effective masses", "method": {"name": "r²SCAN+rVV10 without spin–orbit coupling or phonons, as the bare bands' conductivity masses, averaged over each edge's carriers at 300 K", "program": "The DFT code and BoltzTraP2 26.3.1"}, "notes": ["A carrier's mass is the harmonic mean over directions.", "The distance to the next band is the least at one k-point, among the states within 0.1 eV of the edge.", "Coordinates of k are in the reciprocal axes of the conventional cell."], "caution": "Some of these results are doubtful; see the notes after them.", "structure": {"cell": {"a": 13.295, "b": 12.518, "c": 7.214, "beta": 104.18}, "sites": [["Sn", "4e", 0, 0.128, 0.25], ["Si", "8f", 0.193, 0.441, 0.2227], ["Te", "8f", 0.1131, 0.0662, 0.6714], ["Te", "8f", 0.1253, 0.3941, 0.5152], ["Te", "8f", 0.146, 0.2782, 0.003]], "relaxed_in": "r²SCAN+rVV10", "starting_structure": "a calculated one from the Alexandria database"}, "values": {"electron_mass_mₑ": 0.33, "electron_masses_by_direction_mₑ": {"at 8° from a": 0.15, "at 8° from the normal to the ab plane": 0.64, "along b": 1.6}, "electron_density_of_states_mass_mₑ": 0.78, "effective_density_of_conduction_states_at_300_K_per_cm3": 1.7e+19, "conduction_bottom_at": "near k = (0.4, 0, −0.4)", "distance_to_the_next_conduction_band_eV": 0.15, "hole_mass_mₑ": 0.36, "hole_masses_by_direction_mₑ": {"along c": 0.18, "normal to the bc plane": 0.43, "along b": 1.6}, "hole_density_of_states_mass_mₑ": 0.78, "effective_density_of_valence_states_at_300_K_per_cm3": 1.7e+19, "valence_top_at": "near k = (0.39, 0, 0.12)", "distance_to_the_next_valence_band_eV": 0.18}, "ground_state": {"method": "r²SCAN+rVV10", "program": "dft", "energy_above_hull_meV_per_atom": 102, "magnetic_order": "none"}, "notes_on_the_results": {"notes": ["The gap of these bands, 0.28 eV, is well under HSE06's with spin–orbit coupling, 0.59, so a light band's mass is probably too light.", "The remaining notes are on the crystal's structure and ground state.", "In r²SCAN+rVV10, a gap as narrow as this crystal's is often half the real one, or less."], "on_the_method": {"known_error": "These bands' gap is far from HSE06's, which our tests don't cover, and a light band's mass can then be off by a factor of two or more."}}, "run_times": {"this_property": ["r²SCAN+rVV10 single point with band energies, 7 runs (18 atoms, 48 k-points): from 8 s (bands at 2 k-points) to 2.2 min (bands at 248 k-points) on 16 vCPUs, summing to 4.9 min.", "BoltzTraP2, band interpolation and Boltzmann transport (18 atoms, 5 bands, 760 irreducible k-points): 18 s on 4 vCPUs (Intel Xeon).", "Together these used 80 vCPU-minutes."]}}